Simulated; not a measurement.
{"series": "A radical breaks one of a surface atom's bonds (the etchant: X; the surface: Si(100)-(2×1), with one X on each dimer atom; the site: 1; the bond: to *GeX (a dimer bond); the atom's end groups: X; the atom's bonds to the solid: 3; the atom that the radical attacks: the reacting one; the atom's replaced neighbours: 3 Ge)", "what_changes": "the halogen X", "about": "These values are gathered from the members' own records, and the series may have further members that aren't given here. A pair of members is compared in the methods that have both. The methods disagree on it if two put it in opposite orders, each by more than any stated margin, and it's otherwise too close to tell if one is within that margin. Signs are counted likewise. A percentage is null where the mean size is within the margin. Agreement between methods doesn't show that they're right.", "quantities": [{"quantity": "the reaction energy, in eV", "methods_and_checks": [{"for": ["F"], "about": "Plane-wave PAW DFT on slabs in the DFT code, with no zero-point terms. A learned potential proposed the structures, r²SCAN+rVV10 converged them, and any other method is a single point on those. For five abstractions of H from silanes and germane by H or Br atoms in the gas, whose measured activation energies are 0.03 to 0.22 eV, r²SCAN+rVV10 and HSE06-D3(BJ) gave no barrier, and CCSD(T) on r²SCAN+rVV10's paths was 67% too low, so all missed our mark. The highest step of one atom's removal didn't predict the measured activation energies of eight whole etches of Si and SiO₂, and missed our mark. Three of those, all by halogens or their atoms, had a stage for which no path to a stable product was found, and the other five were off by 0.8 eV on average (about 80%). RPBE has no dispersion term, so can put a state that dispersion binds, as it does a large adsorbed molecule, far too high. The methods' agreement is therefore also counted without it. A value “on a cluster” is a hybrid's on the slab, corrected to the named method on a cluster that is cut from it, and so isn't independent of that hybrid's."}, {"for": ["Cl"], "about": "Plane-wave PAW DFT on slabs in the DFT code, with no zero-point terms. A learned potential proposed the structures, r²SCAN+rVV10 converged them, and any other method is a single point on those. For five abstractions of H from silanes and germane by H or Br atoms in the gas, whose measured activation energies are 0.03 to 0.22 eV, r²SCAN+rVV10 and HSE06-D3(BJ) gave no barrier, and CCSD(T) on r²SCAN+rVV10's paths was 67% too low, so all missed our mark. The highest step of one atom's removal didn't predict the measured activation energies of eight whole etches of Si and SiO₂, and missed our mark. Three of those, all by halogens or their atoms, had a stage for which no path to a stable product was found, and the other five were off by 0.8 eV on average (about 80%). RPBE has no dispersion term, so can put a state that dispersion binds, as it does a large adsorbed molecule, far too high. The methods' agreement is therefore also counted without it."}], "members": [{"member": "F", "note": "Its own record lists a doubt.", "r²SCAN+rVV10": -4.44, "HSE06-D3(BJ)": -4.14, "rev-vdW-DF2": -4.54, "RPBE": -3.85, "ωB97M-V on a cluster": -4.36}, {"member": "Cl", "note": "Its own record lists a doubt. One of its states has partly filled levels, and so no true spin state.", "r²SCAN+rVV10": -1.72, "HSE06-D3(BJ)": -1.69, "rev-vdW-DF2": -1.7, "RPBE": -0.89}], "agreement": {"margin": 0.03, "all methods but RPBE and ωB97M-V on a cluster": {"on_each_member's_sign": {"agree": 2, "disagree": 0}, "on_each_pair's_order": {"agree": 1, "disagree": 0}}, "all methods": {"on_each_member's_sign": {"agree": 2, "disagree": 0}, "on_each_pair's_order": {"agree": 1, "disagree": 0}}, "HSE06-D3(BJ) against r²SCAN+rVV10": {"on_each_member's_sign": {"agree": 2, "disagree": 0}, "on_each_pair's_order": {"agree": 1, "disagree": 0}, "mean_difference": 0.165, "mean_absolute_difference_as_percent_of_the_mean_size": 5.4, "mean_absolute_difference_in_changes_between_members_as_percent_of_their_mean_size": 9.9}, "rev-vdW-DF2 against r²SCAN+rVV10": {"on_each_member's_sign": {"agree": 2, "disagree": 0}, "on_each_pair's_order": {"agree": 1, "disagree": 0}, "mean_difference": -0.04, "mean_absolute_difference_as_percent_of_the_mean_size": 1.9, "mean_absolute_difference_in_changes_between_members_as_percent_of_their_mean_size": 4.4}, "RPBE against r²SCAN+rVV10": {"on_each_member's_sign": {"agree": 2, "disagree": 0}, "on_each_pair's_order": {"agree": 1, "disagree": 0}, "mean_difference": 0.71, "mean_absolute_difference_as_percent_of_the_mean_size": 23.1, "mean_absolute_difference_in_changes_between_members_as_percent_of_their_mean_size": 8.8}}}]}